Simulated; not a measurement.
{"material": "monolayer GaS on NbC(100)", "family": "contacts to monolayer semiconductors", "design": {"channel": "GaS", "contact": "NbC", "face": null}, "system": "monolayer GaS on NbC(100)", "channel": "GaS", "contact": "NbC", "contact_structure": "rock salt", "contact_face": "(100)", "method": "One unstrained sheet on a slab of the contact, relaxed in r²SCAN+rVV10 by our DFT code, with 0.1 eV of Gaussian smearing, from a structure that the learned potential PET-MAD had chosen and relaxed. The free sheet's HSE06 band edges, with spin–orbit shifts from r²SCAN in VASP, are placed by the electrostatic potential at the sheet's innermost atoms. The values are the cells' weighted mean.", "check_against_measurements": {"summary": "Against published spectra of 18 monolayers on clean conductors (such as those of Bruix et al.), hole barriers were 0.20 eV off (root mean square, and 0.64 at worst), and the change from one channel to another 0.13 eV off, while three monolayer transistors' electron barriers (Xing et al. and Liu et al.) were 0.16 to 0.63 eV under the calculated ones. The change from one contact to another is much less sure: in those spectra it was 0.23 eV off, no better than predicting no change (0.20), and in devices, mostly of thicker flakes that were calculated as one sheet, it was 0.34 eV off against 0.42, a gain that rests on one laboratory's series, with only 5 of 14 large calculated changes measured at half their size or more. One more measured contact gave no result, as its relaxation didn't settle. A later comparison, with one spectrum each of MoSSe, WSSe, PtTe₂, phosphorene, arsenene and PbI₂ (such as that of Sakano et al.), was worse: their hole barriers were 0.38 eV off (0.73 for phosphorene), and a change of channel 0.41 eV, against 0.73 for predicting none. Beyond those, only the dichalcogenides of Mo and W, PtSe₂, InSe and GaSe were compared. The other properties, the metallic compounds and most of the other contacts weren't.", "properties": {"electron barrier": {"bar": "missed, with an error of 0.23 eV in a change of contact in spectra, against 0.20 for predicting no change, though it met the bar in devices and, over all the spectra, for a change of channel", "least_change_taken_as_resolved": "0.45 eV"}, "hole barrier": {"bar": "missed, with an error of 0.23 eV in a change of contact in spectra, against 0.20 for predicting no change, though it met the bar in devices and, over all the spectra, for a change of channel", "least_change_taken_as_resolved": "0.45 eV"}}, "failed": {"a barrier's change between two contacts, against spectra": "an error in a change of 0.23 eV, against a bar of 0.40 and 0.20 for predicting no change, though it beat that against devices"}}, "limits": "This is an ideal, clean and static contact to an undoped sheet, unlike a metal that is evaporated straight onto one. The free sheet's edges are moved rigidly, which leaves out the contact's screening of the gap and the mixing of their states. Barriers read from transistors can be far lower. Only pure Fe, Co and Ni have spin, and no charge density wave is looked for, though a contact's free top layer can relax into one. The sheet can shift one thin slab's work function by up to about 0.3 eV.", "caution": "Some of these results are doubtful; see the notes after them.", "definitions": "The electron barrier is the sheet's conduction edge less the Fermi level, and the hole barrier the Fermi level less its valence edge. The spacing is between the two facing planes of atoms. The work of separation parts the two without letting either relax.", "free_sheet": {"structure": "GaSe type", "lattice_A": [3.576, 3.576], "ionisation_energy_eV": 6.808, "electron_affinity_eV": 3.534}, "values": {"electron_barrier_eV": 0.312, "hole_barrier_eV": 2.963, "work_function_of_slab_underside_eV": 3.679, "vacuum_level_change_on_adding_sheet_eV": 0.2, "rigid_work_of_separation_J_per_m2": 0.633, "spacing_between_outer_planes_A": 2.86}, "cells": [{"contact_thickness": "4 planes", "contact_strains": [-0.0111, -0.0212], "area_A2": 77.52, "weight": 0.5, "values": {"electron_barrier_eV": 0.313, "hole_barrier_eV": 2.962, "work_function_of_slab_underside_eV": 3.647, "vacuum_level_change_on_adding_sheet_eV": 0.234, "rigid_work_of_separation_J_per_m2": 0.617, "spacing_between_outer_planes_A": 2.882}, "largest_force_eV_per_A": 0.017, "structure_from_learned_potential": {"cell_A": [[0.0, 6.194, 0.0], [-12.516, -3.097, 0.0], [0.0, 0.0, 28.46]], "symbols": ["Ga", "Ga", "S", "S", "Ga", "Ga", "S", "S", "Ga", "Ga", "S", "S", "Ga", "Ga", "S", "S", "Ga", "Ga", "S", "S", "Ga", "Ga", "S", "S", "Ga", "Ga", "S", "S", "Nb", "Nb", "Nb", "Nb", "Nb", "Nb", "Nb", "Nb", "C", "C", "C", "C", "C", "C", "C", "C", "Nb", "Nb", "Nb", "Nb", "Nb", "Nb", "Nb", "Nb", "C", "C", "C", "C", "C", "C", "C", "C", "Nb", "Nb", "Nb", "Nb", "Nb", "Nb", "Nb", "Nb", "C", "C", "C", "C", "C", "C", "C", "C", "Nb", "Nb", "Nb", "Nb", "Nb", "Nb", "Nb", "Nb", "C", "C", "C", "C", "C", "C", "C", "C"], "positions_A": [[-18.816, 1.109, 20.358], [-18.818, 1.084, 17.917], [-18.815, 3.157, 21.46], [-18.813, 3.124, 16.76], [-15.226, 1.104, 20.364], [-15.21, 1.077, 17.922], [-15.248, 3.158, 21.455], [-15.273, 3.122, 16.779], [-17.034, 4.172, 20.357], [-17.042, 4.141, 17.915], [-17.025, 6.253, 21.411], [-17.004, 6.221, 16.868], [-11.644, 1.089, 20.367], [-11.625, 1.062, 17.92], [-11.671, 3.157, 21.434], [-11.718, 3.122, 16.828], [-13.47, 4.183, 20.365], [-13.49, 4.157, 17.922], [-13.443, 6.255, 21.429], [-13.399, 6.219, 16.836], [-8.078, 1.075, 20.357], [-8.071, 1.046, 17.919], [-8.092, 3.157, 21.412], [-8.118, 3.125, 16.864], [-9.891, 4.2, 20.366], [-9.909, 4.172, 17.919], [-9.868, 6.254, 21.453], [-9.838, 6.218, 16.783], [0.024, 0.007, 13.728], [-3.114, 0.004, 13.747], [-6.256, 0.003, 13.752], [-9.399, 0.001, 13.745], [-0.019, 3.098, 13.724], [-3.142, 3.098, 13.708], [-6.253, 3.1, 13.704], [-9.366, 3.102, 13.71], [-10.95, -1.546, 13.929], [-1.562, 1.551, 13.931], [-4.692, 1.551, 13.932], [-7.821, 1.551, 13.932], [-10.951, 1.551, 13.93], [-1.562, 4.648, 13.929], [-4.691, 4.649, 13.928], [-7.821, -1.544, 13.929], [-10.951, 1.548, 11.56], [-1.564, 4.645, 11.56], [-4.693, 4.645, 11.56], [-7.822, -1.548, 11.56], [-10.951, -1.548, 11.56], [-1.564, 1.548, 11.56], [-4.693, 1.548, 11.56], [-7.822, 1.548, 11.56], [-9.387, 3.097, 11.637], [0.0, 0.0, 11.637], [-3.129, 0.0, 11.637], [-6.258, 0.0, 11.637], [-9.387, 0.0, 11.637], [0.0, 3.097, 11.637], [-3.129, 3.097, 11.637], [-6.258, 3.097, 11.637], [-9.387, 0.0, 9.414], [0.0, 3.097, 9.414], [-3.129, 3.097, 9.414], [-6.258, 3.097, 9.414], [-9.387, 3.097, 9.414], [0.0, 0.0, 9.414], [-3.129, 0.0, 9.414], [-6.258, 0.0, 9.414], [-7.822, 1.548, 9.303], [-10.951, 1.548, 9.303], [-1.564, 4.645, 9.303], [-4.693, 4.645, 9.303], [-7.822, -1.548, 9.303], [-10.951, -1.548, 9.303], [-1.564, 1.548, 9.303], [-4.693, 1.548, 9.303], [-7.822, -1.548, 7.23], [-10.951, -1.548, 7.23], [-1.564, 1.548, 7.23], [-4.693, 1.548, 7.23], [-7.822, 1.548, 7.23], [-10.951, 1.548, 7.23], [-1.564, 4.645, 7.23], [-4.693, 4.645, 7.23], [-6.258, 0.0, 7.0], [-9.387, 0.0, 7.0], [0.0, 3.097, 7.0], [-3.129, 3.097, 7.0], [-6.258, 3.097, 7.0], [-9.387, 3.097, 7.0], [0.0, 0.0, 7.0], [-3.129, 0.0, 7.0]]}, "structure_after_dft": {"cell_A": [[0.0, 6.194, 0.0], [-12.516, -3.097, 0.0], [0.0, 0.0, 28.46]], "symbols": ["Ga", "Ga", "S", "S", "Ga", "Ga", "S", "S", "Ga", "Ga", "S", "S", "Ga", "Ga", "S", "S", "Ga", "Ga", "S", "S", "Ga", "Ga", "S", "S", "Ga", "Ga", "S", "S", "Nb", "Nb", "Nb", "Nb", "Nb", "Nb", "Nb", "Nb", "C", "C", "C", "C", "C", "C", "C", "C", "Nb", "Nb", "Nb", "Nb", "Nb", "Nb", "Nb", "Nb", "C", "C", "C", "C", "C", "C", "C", "C", "Nb", "Nb", "Nb", "Nb", "Nb", "Nb", "Nb", "Nb", "C", "C", "C", "C", "C", "C", "C", "C", "Nb", "Nb", "Nb", "Nb", "Nb", "Nb", "Nb", "Nb", "C", "C", "C", "C", "C", "C", "C", "C"], "positions_A": [[-18.807, 1.076, 20.244], [-18.807, 1.047, 17.812], [-18.805, 3.124, 21.357], [-18.801, 3.106, 16.685], [-15.208, 1.072, 20.245], [-15.191, 1.049, 17.812], [-15.234, 3.125, 21.344], [-15.271, 3.106, 16.693], [-17.026, 4.135, 20.258], [-17.031, 4.12, 17.829], [-17.011, 6.223, 21.289], [-16.986, 6.19, 16.771], [-11.63, 1.057, 20.25], [-11.609, 1.041, 17.818], [-11.665, 3.126, 21.316], [-11.718, 3.101, 16.724], [-13.464, 4.151, 20.25], [-13.48, 4.136, 17.818], [-13.429, 6.223, 21.313], [-13.374, 6.197, 16.73], [-8.066, 1.039, 20.258], [-8.057, 1.025, 17.828], [-8.085, 3.126, 21.291], [-8.113, 3.094, 16.766], [-9.888, 4.167, 20.247], [-9.903, 4.145, 17.813], [-9.859, 6.222, 21.342], [-9.816, 6.202, 16.696], [0.025, -0.0, 13.782], [-3.115, 0.001, 13.797], [-6.258, 0.002, 13.802], [-9.402, 0.001, 13.796], [-0.025, 3.097, 13.779], [-3.147, 3.096, 13.757], [-6.256, 3.096, 13.748], [-9.366, 3.096, 13.76], [-10.95, -1.548, 13.906], [-1.565, 1.548, 13.905], [-4.694, 1.547, 13.904], [-7.821, 1.547, 13.904], [-10.95, 1.548, 13.905], [-1.565, 4.646, 13.906], [-4.694, 4.646, 13.906], [-7.821, -1.547, 13.906], [-10.951, 1.548, 11.592], [-1.564, 4.645, 11.592], [-4.693, 4.645, 11.592], [-7.822, -1.548, 11.592], [-10.951, -1.548, 11.592], [-1.564, 1.548, 11.592], [-4.693, 1.548, 11.592], [-7.822, 1.548, 11.592], [-9.387, 3.097, 11.698], [0.0, 0.0, 11.698], [-3.129, 0.0, 11.698], [-6.258, 0.0, 11.698], [-9.387, 0.0, 11.698], [0.0, 3.097, 11.698], [-3.129, 3.097, 11.698], [-6.258, 3.097, 11.698], [-9.387, 0.0, 9.479], [0.0, 3.097, 9.479], [-3.129, 3.097, 9.479], [-6.258, 3.097, 9.479], [-9.387, 3.097, 9.479], [0.0, 0.0, 9.479], [-3.129, 0.0, 9.479], [-6.258, 0.0, 9.479], [-7.822, 1.548, 9.334], [-10.951, 1.548, 9.334], [-1.564, 4.645, 9.334], [-4.693, 4.645, 9.334], [-7.822, -1.548, 9.334], [-10.951, -1.548, 9.334], [-1.564, 1.548, 9.334], [-4.693, 1.548, 9.334], [-7.822, -1.548, 7.283], [-10.951, -1.548, 7.283], [-1.564, 1.548, 7.283], [-4.693, 1.548, 7.283], [-7.822, 1.548, 7.283], [-10.951, 1.548, 7.283], [-1.564, 4.645, 7.283], [-4.693, 4.645, 7.283], [-6.258, 0.0, 7.101], [-9.387, 0.0, 7.101], [0.0, 3.097, 7.101], [-3.129, 3.097, 7.101], [-6.258, 3.097, 7.101], [-9.387, 3.097, 7.101], [0.0, 0.0, 7.101], [-3.129, 0.0, 7.101]]}}, {"contact_thickness": "5 planes", "contact_strains": [-0.0111, -0.0212], "area_A2": 77.52, "weight": 0.5, "values": {"electron_barrier_eV": 0.31, "hole_barrier_eV": 2.964, "work_function_of_slab_underside_eV": 3.71, "vacuum_level_change_on_adding_sheet_eV": 0.166, "rigid_work_of_separation_J_per_m2": 0.65, "spacing_between_outer_planes_A": 2.838}, "largest_force_eV_per_A": 0.008, "structure_from_learned_potential": {"cell_A": [[0.0, 6.194, 0.0], [-12.516, -3.097, 0.0], [0.0, 0.0, 30.723]], "symbols": ["Ga", "Ga", "S", "S", "Ga", "Ga", "S", "S", "Ga", "Ga", "S", "S", "Ga", "Ga", "S", "S", "Ga", "Ga", "S", "S", "Ga", "Ga", "S", "S", "Ga", "Ga", "S", "S", "Nb", "Nb", "Nb", "Nb", "Nb", "Nb", "Nb", "Nb", "C", "C", "C", "C", "C", "C", "C", "C", "Nb", "Nb", "Nb", "Nb", "Nb", "Nb", "Nb", "Nb", "C", "C", "C", "C", "C", "C", "C", "C", "Nb", "Nb", "Nb", "Nb", "Nb", "Nb", "Nb", "Nb", "C", "C", "C", "C", "C", "C", "C", "C", "Nb", "Nb", "Nb", "Nb", "Nb", "Nb", "Nb", "Nb", "C", "C", "C", "C", "C", "C", "C", "C", "Nb", "Nb", "Nb", "Nb", "Nb", "Nb", "Nb", "Nb", "C", "C", "C", "C", "C", "C", "C", "C"], "positions_A": [[-15.624, 4.172, 22.614], [-15.625, 4.179, 20.16], [-15.627, 6.217, 23.723], [-15.631, 6.223, 19.004], [-12.028, 4.166, 22.62], [-12.017, 4.172, 20.167], [-12.06, 6.219, 23.717], [-12.09, 6.22, 19.026], [-13.848, 7.231, 22.618], [-13.854, 7.237, 20.162], [-13.832, 9.315, 23.665], [-13.808, 9.314, 19.112], [-8.452, 4.149, 22.624], [-8.444, 4.154, 20.17], [-8.486, 6.219, 23.692], [-8.53, 6.216, 19.078], [-10.285, 7.248, 22.624], [-10.299, 7.254, 20.169], [-10.252, 9.316, 23.696], [-10.209, 9.313, 19.069], [-4.891, 4.132, 22.617], [-4.89, 4.138, 20.161], [-4.903, 6.218, 23.663], [-4.927, 6.218, 19.117], [-6.706, 7.265, 22.621], [-6.72, 7.271, 20.168], [-6.678, 9.316, 23.72], [-6.655, 9.317, 19.022], [-0.02, -0.001, 15.965], [-3.132, -0.001, 15.959], [-6.244, -0.001, 15.964], [-9.367, 0.0, 15.982], [0.012, 3.097, 16.004], [-3.131, 3.098, 16.012], [-6.274, 3.097, 16.006], [-9.411, 3.097, 15.985], [-10.954, -1.549, 16.184], [-1.567, 1.548, 16.184], [-4.696, 1.548, 16.183], [-7.825, 1.548, 16.185], [-10.953, 1.548, 16.186], [-1.567, 4.644, 16.187], [-4.697, 4.645, 16.186], [-7.826, -1.55, 16.187], [-10.951, 1.548, 13.842], [-1.564, 4.645, 13.842], [-4.693, 4.645, 13.842], [-7.822, -1.548, 13.842], [-10.951, -1.548, 13.842], [-1.564, 1.548, 13.842], [-4.693, 1.548, 13.842], [-7.822, 1.548, 13.842], [-9.387, 3.097, 13.873], [0.0, 0.0, 13.873], [-3.129, 0.0, 13.873], [-6.258, 0.0, 13.873], [-9.387, 0.0, 13.873], [0.0, 3.097, 13.873], [-3.129, 3.097, 13.873], [-6.258, 3.097, 13.873], [-9.387, 0.0, 11.598], [0.0, 3.097, 11.598], [-3.129, 3.097, 11.598], [-6.258, 3.097, 11.598], [-9.387, 3.097, 11.598], [0.0, 0.0, 11.598], [-3.129, 0.0, 11.598], [-6.258, 0.0, 11.598], [-7.822, 1.548, 11.598], [-10.951, 1.548, 11.598], [-1.564, 4.645, 11.598], [-4.693, 4.645, 11.598], [-7.822, -1.548, 11.598], [-10.951, -1.548, 11.598], [-1.564, 1.548, 11.598], [-4.693, 1.548, 11.598], [-7.822, -1.548, 9.374], [-10.951, -1.548, 9.374], [-1.564, 1.548, 9.374], [-4.693, 1.548, 9.374], [-7.822, 1.548, 9.374], [-10.951, 1.548, 9.374], [-1.564, 4.645, 9.374], [-4.693, 4.645, 9.374], [-6.258, 0.0, 9.32], [-9.387, 0.0, 9.32], [0.0, 3.097, 9.32], [-3.129, 3.097, 9.32], [-6.258, 3.097, 9.32], [-9.387, 3.097, 9.32], [0.0, 0.0, 9.32], [-3.129, 0.0, 9.32], [-6.258, 3.097, 7.23], [-9.387, 3.097, 7.23], [0.0, 0.0, 7.23], [-3.129, 0.0, 7.23], [-6.258, 0.0, 7.23], [-9.387, 0.0, 7.23], [0.0, 3.097, 7.23], [-3.129, 3.097, 7.23], [-4.693, 4.645, 7.0], [-7.822, -1.548, 7.0], [-10.951, -1.548, 7.0], [-1.564, 1.548, 7.0], [-4.693, 1.548, 7.0], [-7.822, 1.548, 7.0], [-10.951, 1.548, 7.0], [-1.564, 4.645, 7.0]]}, "structure_after_dft": {"cell_A": [[0.0, 6.194, 0.0], [-12.516, -3.097, 0.0], [0.0, 0.0, 30.723]], "symbols": ["Ga", "Ga", "S", "S", "Ga", "Ga", "S", "S", "Ga", "Ga", "S", "S", "Ga", "Ga", "S", "S", "Ga", "Ga", "S", "S", "Ga", "Ga", "S", "S", "Ga", "Ga", "S", "S", "Nb", "Nb", "Nb", "Nb", "Nb", "Nb", "Nb", "Nb", "C", "C", "C", "C", "C", "C", "C", "C", "Nb", "Nb", "Nb", "Nb", "Nb", "Nb", "Nb", "Nb", "C", "C", "C", "C", "C", "C", "C", "C", "Nb", "Nb", "Nb", "Nb", "Nb", "Nb", "Nb", "Nb", "C", "C", "C", "C", "C", "C", "C", "C", "Nb", "Nb", "Nb", "Nb", "Nb", "Nb", "Nb", "Nb", "C", "C", "C", "C", "C", "C", "C", "C", "Nb", "Nb", "Nb", "Nb", "Nb", "Nb", "Nb", "Nb", "C", "C", "C", "C", "C", "C", "C", "C"], "positions_A": [[-15.625, 4.152, 22.478], [-15.624, 4.148, 20.042], [-15.627, 6.197, 23.595], [-15.628, 6.2, 18.919], [-12.024, 4.147, 22.481], [-12.004, 4.147, 20.044], [-12.057, 6.199, 23.581], [-12.101, 6.197, 18.929], [-13.85, 7.209, 22.494], [-13.855, 7.212, 20.064], [-13.829, 9.298, 23.522], [-13.798, 9.281, 19.012], [-8.449, 4.131, 22.486], [-8.431, 4.133, 20.051], [-8.489, 6.2, 23.549], [-8.547, 6.19, 18.962], [-10.289, 7.229, 22.486], [-10.307, 7.232, 20.051], [-10.248, 9.297, 23.552], [-10.19, 9.288, 18.959], [-4.889, 4.111, 22.494], [-4.884, 4.114, 20.064], [-4.906, 6.201, 23.52], [-4.933, 6.183, 19.015], [-6.712, 7.245, 22.48], [-6.732, 7.244, 20.044], [-6.681, 9.296, 23.582], [-6.639, 9.294, 18.927], [-0.027, 0.001, 16.033], [-3.13, -0.0, 16.018], [-6.232, -0.0, 16.031], [-9.353, -0.0, 16.058], [0.021, 3.098, 16.075], [-3.128, 3.098, 16.08], [-6.277, 3.098, 16.076], [-9.42, 3.098, 16.06], [-10.952, -1.549, 16.192], [-1.566, 1.548, 16.194], [-4.693, 1.548, 16.194], [-7.822, 1.548, 16.192], [-10.953, 1.548, 16.19], [-1.566, 4.645, 16.188], [-4.692, 4.645, 16.188], [-7.82, -1.549, 16.19], [-10.951, 1.548, 13.915], [-1.564, 4.645, 13.915], [-4.693, 4.645, 13.915], [-7.822, -1.548, 13.915], [-10.951, -1.548, 13.915], [-1.564, 1.548, 13.915], [-4.693, 1.548, 13.915], [-7.822, 1.548, 13.915], [-9.387, 3.097, 13.908], [0.0, 0.0, 13.908], [-3.129, 0.0, 13.908], [-6.258, 0.0, 13.908], [-9.387, 0.0, 13.908], [0.0, 3.097, 13.908], [-3.129, 3.097, 13.908], [-6.258, 3.097, 13.908], [-9.387, 0.0, 11.649], [0.0, 3.097, 11.649], [-3.129, 3.097, 11.649], [-6.258, 3.097, 11.649], [-9.387, 3.097, 11.649], [0.0, 0.0, 11.649], [-3.129, 0.0, 11.649], [-6.258, 0.0, 11.649], [-7.822, 1.548, 11.655], [-10.951, 1.548, 11.655], [-1.564, 4.645, 11.655], [-4.693, 4.645, 11.655], [-7.822, -1.548, 11.655], [-10.951, -1.548, 11.655], [-1.564, 1.548, 11.655], [-4.693, 1.548, 11.655], [-7.822, -1.548, 9.414], [-10.951, -1.548, 9.414], [-1.564, 1.548, 9.414], [-4.693, 1.548, 9.414], [-7.822, 1.548, 9.414], [-10.951, 1.548, 9.414], [-1.564, 4.645, 9.414], [-4.693, 4.645, 9.414], [-6.258, 0.0, 9.39], [-9.387, 0.0, 9.39], [0.0, 3.097, 9.39], [-3.129, 3.097, 9.39], [-6.258, 3.097, 9.39], [-9.387, 3.097, 9.39], [0.0, 0.0, 9.39], [-3.129, 0.0, 9.39], [-6.258, 3.097, 7.28], [-9.387, 3.097, 7.28], [0.0, 0.0, 7.28], [-3.129, 0.0, 7.28], [-6.258, 0.0, 7.28], [-9.387, 0.0, 7.28], [0.0, 3.097, 7.28], [-3.129, 3.097, 7.28], [-4.693, 4.645, 7.086], [-7.822, -1.548, 7.086], [-10.951, -1.548, 7.086], [-1.564, 1.548, 7.086], [-4.693, 1.548, 7.086], [-7.822, 1.548, 7.086], [-10.951, 1.548, 7.086], [-1.564, 4.645, 7.086]]}}], "notes_on_the_results": {"notes": ["some of the sheet's atoms lie about a bond's length from the contact's, so mixed states may lie in its gap"]}, "run_times": ["starting structure from the learned potential PET-MAD, 2 runs (92 to 108 atoms): 64 to 65 s each on 16 vCPUs (AMD EPYC).", "r²SCAN+rVV10 relaxation in our DFT code (92 atoms): 531 s on 16 vCPUs (AMD EPYC).", "r²SCAN+rVV10 single point in our DFT code, 2 runs (92 to 108 atoms): 141 to 163 s each on 60 vCPUs (AMD EPYC).", "r²SCAN+rVV10 single points on the whole and its two parts in our DFT code (92 atoms): 430 s on 16 vCPUs (Intel Xeon).", "r²SCAN+rVV10 relaxation in our DFT code (108 atoms): 577 s on 60 vCPUs (AMD EPYC).", "r²SCAN+rVV10 single points on the whole and its two parts in our DFT code (108 atoms): 224 s on 60 vCPUs (Intel Xeon)."]}